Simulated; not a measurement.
{"formula": "Ho3InS6", "space_group": "Pnnm", "property": "relaxed structure and formation energy", "method": {"name": "r²SCAN", "program": "our DFT code", "known_error": "On compounds of trivalent lanthanides with 4f in the core in our tests, it missed measured volumes by 1.5% and five formation enthalpies by 0.1 eV per atom on average. Its competing phases and elements may have used any of our builds. Put on one zero, their energies agreed within 0.13 meV per atom in nine of ten, but about one magnetic run in fifty ended in another state."}, "notes": ["The hull is built from a list of measured and predicted phases of these elements, in the same method. Most of those were relaxed by a learned potential and then loosely by DFT, which in a few left the potential's cell as it was.", "A label such as Ho1 counts that element's sites, in the structure's order.", "Ho is calculated as trivalent, with its 4f electrons held in the core, so their moment and levels are left out. Its PAW file is pslibrary's, regenerated with an added f projector that was set by agreement with VASP.", "Holding 4f in the core leaves false steps in formation energy from one lanthanide to the next. The energy above the hull mostly cancels these steps. A frozen 4f shell overstates the lanthanides' contraction. In our r²SCAN tests against measured cells, insulators' volumes were typically 2% too large with Pr or Nd and 1 to 2% too small with Dy to Tm, against 0.5% too large with Y, La or Lu.", "The gap in r²SCAN is typically 20 to 30% too narrow, by our tests."], "structure": {"cell": {"a": 13.423, "b": 16.407, "c": 3.82}, "sites": [["Ho", "4g", 0.2491, 0.1073, 0], ["Ho", "4g", 0.3103, 0.854, 0], ["Ho", "4g", 0.4612, 0.2754, 0], ["In", "2a", 0, 0, 0], ["In", "2c", 0, 0.5, 0], ["S", "4g", 0.1116, 0.8817, 0], ["S", "4g", 0.1127, 0.254, 0], ["S", "4g", 0.1821, 0.7129, 0], ["S", "4g", 0.1928, 0.4792, 0], ["S", "4g", 0.4034, 0.5871, 0], ["S", "4g", 0.4802, 0.1052, 0]], "relaxed_in": "r²SCAN", "before_relaxation": {"source": "a calculated one from the Materials Project", "space_group": "P2_12_12", "cell": {"a": 13.396, "b": 16.548, "c": 3.858}, "sites": [["Ho", "4c", 0.0363, 0.2232, 0.2459], ["Ho", "4c", 0.1904, 0.6439, 0.2471], ["Ho", "4c", 0.2466, 0.3892, 0.2366], ["In", "2a", 0, 0, 0.8972], ["In", "2b", 0, 0.5, 0.7484], ["S", "4c", 0.0206, 0.3937, 0.2471], ["S", "4c", 0.1036, 0.9062, 0.2699], ["S", "4c", 0.1081, 0.1154, 0.7476], ["S", "4c", 0.1152, 0.7439, 0.7488], ["S", "4c", 0.1791, 0.2829, 0.741], ["S", "4c", 0.193, 0.5194, 0.7464]]}}, "values": {"formation_energy_eV_per_atom": -1.986, "energy_above_hull_meV_per_atom": 14, "band_gap_eV": 1.34, "gap_is_direct": true, "least_direct_gap_eV": 1.34, "density_g_per_cm3": 6.33, "volume_Å3_per_atom": 21.03, "magnetic_order_without_4f_moments": "none", "dimensions_of_bonding": 3, "is_polar": false, "nearest_neighbours_Å": {"In–S": 2.45, "Ho–S": 2.71}, "neighbours": {"Ho1": "8 S at 2.74 to 3.10 Å", "Ho2": "7 S at 2.71 to 2.89 Å", "Ho3": "8 S at 2.76 to 2.90 Å", "In1": "6 S (2 at 2.45 and 4 at 2.71 Å)", "In2": "6 S (4 at 2.59 and 2 at 2.61 Å) [InS₆ octahedron, angles 85 to 95°]", "S1": "1 In at 2.45 Å and 3 Ho (1 at 2.71 and 2 at 2.76 Å)", "S2 and S3": "5 Ho at 2.72 to 3.02 Å", "S4": "1 In at 2.61 Å and 4 Ho (2 at 2.81 and 2 at 2.94 Å)", "S5 and S6": "2 In at 2.59 to 2.71 Å and 3 Ho at 2.80 to 3.10 Å"}, "shortest_distances_of_other_pairs_Å": {"Ho–Ho": 3.73, "Ho–In": 3.78, "In–In": 3.82}, "lowest_mixture_of_other_formulas": [{"formula": "Ho2S3", "space_group": "Ia-3", "share_of_atoms": 0.75, "formation_energy_eV_per_atom": -2.411, "structure_is_by_analogy": true}, {"formula": "In2S3", "space_group": "I4_1/amd", "share_of_atoms": 0.25, "formation_energy_eV_per_atom": -0.767, "structure_is_from": "the Materials Project"}], "energy_above_that_mixture_meV_per_atom": 14}, "notes_on_the_results": {"notes": ["DFT reaches this structure both by itself and after a learned potential has taken the relaxation's first steps. No distortion of lower symmetry was looked for, except any that an order of spins or orbitals brings, so the crystal may be unstable against one.", "The crystal's relaxation began in space group P2_12_12 with 40 atoms in the primitive cell, and ended within 0.03 Å of the higher symmetry of space group Pnnm.", "Through its 8 S, Ho1 shares faces with 3 Ho, edges with 5 Ho and 3 In, and corners with 5 Ho and 2 In. Through its 7 S, Ho2 shares a face with 1 Ho, edges with 7 Ho and 2 In, and corners with 5 Ho and 1 In. Through its 8 S, Ho3 shares faces with 4 Ho, edges with 4 Ho and 2 In, and corners with 4 Ho and 2 In. Through its 6 S, In1 shares edges with 6 Ho and 2 In, and corners with 6 Ho. Through its 6 S, In2 shares edges with 8 Ho and 2 In, and corners with 4 Ho.", "The formation energy is relative to hcp Ho (taken without spin, though weak 5d moments would lower that metal by about 20 meV per atom in r²SCAN with 4f frozen), tetragonal In and orthorhombic S₈.", "Another structure of this formula, one built by analogy with a form of Ho₃GaS₆, in space group Cmc2_1, lies 2 meV per atom above the crystal, which counts as a tie, and its volume is about 10% larger.", "The relaxed crystal is itself among the listed phases, one built by analogy with a form of Gd₃InS₆.", "No moments survive from a start with parallel spins.", "The band gap is direct, at Γ."]}, "run_times": {"relaxation_and_ground_state": ["The learned potential PET-OMat, first guess at the structure, which DFT may not use (40 atoms): 8 s on 4 vCPUs (Intel Xeon).", "Our DFT code, r²SCAN single point, 2 runs (40 atoms, 12 k-points, spin-polarised): 22 to 25 s each on 16 vCPUs (AMD EPYC).", "Our DFT code, r²SCAN relaxation, 4 runs (40 atoms): from 23 s (12 k-points, 5 steps) to 27 s (12 k-points, 6 steps) on 16 vCPUs (AMD EPYC), summing to 1.7 min.", "Our DFT code, r²SCAN single point with band energies, 2 runs (40 atoms, 12 k-points): 13 s (bands at 5 k-points) and 24 s (bands at 34 k-points) on 16 vCPUs (AMD EPYC).", "Together these used 50 vCPU-minutes."]}}